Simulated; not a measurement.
{"formula": "CsK2Au3", "space_group": "P4/mmm", "property": "relaxed structure and formation energy", "method": {"name": "r²SCAN", "program": "our DFT code", "known_error": "On alloys and other crystals with few anions or none in our tests, it missed measured formation enthalpies by 0.05 eV per atom and volumes by 1.5% on average. Its competing phases and elements may have used any of our builds. Put on one zero, their energies agreed within 0.13 meV per atom in nine of ten, but about one magnetic run in fifty ended in another state."}, "notes": ["A learned potential took the relaxation's first steps, and DFT finished it. No distortion of lower symmetry was looked for, except any that an order of spins or orbitals brings, so the crystal may be unstable against one.", "The values with spin–orbit coupling rest on a further run, with no atom moved. All the others leave it out. In our tests on six compounds, our DFT code and VASP differed by 0.01 eV per atom on average in the coupling's effect on the formation energy.", "The hull is built from a list of measured and predicted phases of these elements, in the same method. Most of those were relaxed by a learned potential and then loosely by DFT, which in a few left the potential's cell as it was.", "In our tests the cohesive energies of 22 transition metals missed by 0.4 eV per atom on average, and a compound carries its elements' errors in proportion.", "A label such as Au1 counts that element's sites, in the structure's order.", "The formation energy is relative to bcc Cs, bcc K and fcc Au.", "Our list of phases has no other structure of this formula, so none was compared.", "In an intermetallic compound, boride, carbide or silicide of a transition metal, the gap in r²SCAN can be too wide as well as too narrow."], "caution": "Some of these results are doubtful; see the notes after them.", "structure": {"cell": {"a": 4.054, "c": 11.984}, "sites": [["Cs", "1a", 0, 0, 0], ["K", "2g", 0, 0, 0.3428], ["Au", "1d", 0.5, 0.5, 0.5], ["Au", "2h", 0.5, 0.5, 0.1941]], "relaxed_in": "r²SCAN", "before_relaxation": {"source": "a calculated one from the Alexandria database", "space_group": "P4/mmm", "cell": {"a": 4.118, "c": 12.223}, "sites": [["Cs", "1a", 0, 0, 0], ["K", "2g", 0, 0, 0.3415], ["Au", "1d", 0.5, 0.5, 0.5], ["Au", "2h", 0.5, 0.5, 0.1904]]}}, "values": {"formation_energy_eV_per_atom": -0.319, "energy_above_hull_meV_per_atom": 29, "cohesive_energy_eV_per_atom": 2.43, "band_gap_eV": 0.25, "gap_is_direct": false, "least_direct_gap_eV": 1.47, "density_g_per_cm3": 6.76, "volume_Å3_per_atom": 32.83, "magnetic_order": "none", "formation_energy_with_spin_orbit_eV_per_atom": -0.26, "band_gap_with_spin_orbit_eV": 0.21, "least_direct_gap_with_spin_orbit_eV": 1.1, "dimensions_of_bonding": 3, "is_polar": false, "nearest_neighbours_Å": {"K–Au": 3.38, "Cs–Au": 3.69}, "neighbours": {"Cs": "8 Au at 3.69 Å, 4 Cs at 4.05 Å and 2 K at 4.11 Å", "K": "8 Au (4 at 3.38 and 4 at 3.43 Å), 5 K (1 at 3.77 and 4 at 4.05 Å) and 1 Cs at 4.11 Å", "Au1": "8 K at 3.43 Å", "Au2": "4 K at 3.38 Å, 1 Au at 3.67 Å and 4 Cs at 3.69 Å"}, "lowest_mixture_of_other_formulas": [{"formula": "Cs2K3Au4", "space_group": "P2_1/c", "share_of_atoms": 0.6, "formation_energy_eV_per_atom": -0.335, "structure_is_from": "Alexandria"}, {"formula": "K2Au3", "space_group": "Immm", "share_of_atoms": 0.333, "formation_energy_eV_per_atom": -0.369, "structure_is_from": "the Materials Project"}, {"formula": "CsAu", "space_group": "Cmcm", "share_of_atoms": 0.067, "formation_energy_eV_per_atom": -0.366, "structure_is_from": "Alexandria"}], "energy_above_that_mixture_meV_per_atom": 29}, "notes_on_the_results": {"notes": ["With a gap as narrow as this crystal's, r²SCAN can put the wrong valley lowest, as it does in Ge.", "The CsAu in the mixture lies 6 meV per atom below a measured form, which is in space group Pm-3m (COD 1517937).", "The relaxed crystal is itself among the listed phases, one from Alexandria.", "No moments survive from a start with parallel spins.", "The band gap is indirect, from A to X. The least direct gap lies at X."]}, "run_times": {"relaxation_and_ground_state": ["The learned potential PET-MAD, first guess at the structure, which DFT may not use (6 atoms): 13 s on 4 vCPUs (AMD EPYC).", "Our DFT code, r²SCAN single point, 4 runs (6 atoms): from 6 s (72 k-points) to 13 s (196 k-points) on 4 vCPUs (Intel Xeon), summing to 45 s.", "Our DFT code, r²SCAN relaxation (6 atoms, 100 k-points, 6 steps): 16 s on 4 vCPUs (Intel Xeon).", "Our DFT code, r²SCAN single point with band energies, 3 runs (6 atoms, 128 k-points): from 13 s (bands at 15 k-points) to 21 s (bands at 86 k-points) on 4 vCPUs (Intel Xeon), summing to 49 s.", "Our DFT code, r²SCAN+SOC single point with band energies (6 atoms, 72 k-points, bands at 10 k-points): 12 s on 4 vCPUs (Intel Xeon).", "Together these used 9.0 vCPU-minutes."]}}